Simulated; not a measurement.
{"formula": "CdZnO2", "space_group": "Pna2_1", "property": "point defect", "of": {"defect": "Zn vacancy"}, "method": {"name": "r²SCAN supercell at one k-point, searched from several starting structures in PBEsol, corrected for its size, and set against HSE06's band edges", "program": "VASP 6.6.1, with our DFT code for the band edges and the permittivity, and pydefect 0.10.1 for the correction", "known_error": "This sort of defect wasn't checked systematically, but donors' levels deeper than 0.1 eV were 0.4 eV from measured ones on average, and anion vacancies' 0.6 eV, and localised holes were up to 0.8 eV too deep; formation energies were 0.5 eV off for Schottky and Frenkel pairs, nearly all in halides, and a like calculation of neutral oxygen vacancies was 0.8 eV off."}, "notes": ["Charges from +4 to −2 were calculated, in a supercell of 64 atoms whose images lie 10.6 Å apart. There, at one mean-value k-point, away from Γ, VASP relaxed 54 defect structures with PBEsol, and then, with r²SCAN, the best at each charge that the defect held. A relaxation stops, often at its first step in the second functional, once it is predicted to gain under 4 meV more in the first or 8 meV in the second, and that gain is counted. One that runs out of steps may have up to 50 meV left. The size correction (after Kumagai and Oba) uses a static permittivity of 10.1 to 11.1 by axis, from our DFT code's perturbation theory with r²SCAN. That functional gives this crystal a direct gap of only 0.48 eV, so the permittivity is a rough one, from a coarse k-mesh that avoids the points of high symmetry.", "At a charge of 0 or above, the vacancy's holes can bond the anions around it in many ways. So further starting structures brought those anions together, or moved one towards the empty site. The most promising new structures, if any, were also relaxed in r²SCAN, and count where it finds them clearly lower. A still lower one isn't ruled out.", "O₂ is taken as no richer than at 1000 K and 1 bar, and all else is at 0 K.", "The remaining notes are on the crystal's structure and ground state.", "The gap of an oxide of Zn, Cd, In or tetravalent Sn in r²SCAN is often half the real one."], "caution": "Some of these results are doubtful; see the notes after them.", "structure": {"cell": {"a": 5.896, "b": 6.891, "c": 5.452}, "sites": [["Cd", "4a", 0.0898, 0.1229, 0], ["Zn", "4a", 0.0765, 0.6266, 0.0028], ["O", "4a", 0.0614, 0.6076, 0.3634], ["O", "4a", 0.1004, 0.1423, 0.4069]], "relaxed_in": "r²SCAN", "starting_structure": "a calculated one from the Alexandria database"}, "values": {"host_band_gap_eV": 1.6, "stable_charges": [2, 0, -1, -2], "further_charges_may_be_stable": true, "transition_levels": [{"charges": "+2/0", "above_valence_band_eV": 0.57, "below_conduction_band_eV": 1.03}, {"charges": "0/-1", "above_valence_band_eV": null, "below_conduction_band_eV": null}, {"charges": "-1/-2", "above_valence_band_eV": 1.18, "below_conduction_band_eV": 0.42, "kind": "hole localised at the defect"}], "formation_energy_with_fermi_level_at_valence_band_top_eV": {"+4": 4.19, "+2": 3.45, "+1": 4.03, "0": 4.59, "-1": 5.52, "-2": 6.7}, "formation_energy_with_fermi_level_in_mid_gap_eV": 4.59, "growth_for_these_energies": {"favours_the_defect": "most", "chemical_potentials_from_elements_at_0_K_eV": {"Zn": -2.17}, "in_equilibrium_with": ["the phases into which the crystal would decompose, in its place", "O₂ gas at 1000 K and 1 bar", "solid ZnO from the Materials Project"]}, "opposite_growth": {"chemical_potentials_from_elements_at_0_K_eV": {"Zn": -0.76}, "in_equilibrium_with": ["the phases into which the crystal would decompose, in its place", "elemental Cd", "solid CdO from the Materials Project", "solid ZnO from the Materials Project"], "adds_to_formation_energy_eV": 1.41}, "unpaired_electrons": {"+2": 0, "0": 0, "-1": 1, "-2": 0}}, "ground_state": {"method": "r²SCAN", "program": "our DFT code", "energy_above_hull_meV_per_atom": 41, "magnetic_order": "none"}, "notes_on_the_results": {"notes": ["Aligned by the mean electrostatic potential, HSE06's valence-band top lies 0.81 eV below r²SCAN's, and its conduction-band bottom 0.32 eV above r²SCAN's, whose gap is 0.47 eV with the supercell's settings. Unless it is said below, a deep level stays put while those edges move, so its depth changes by that edge's shift.", "The level (+2/0) takes more than one electron at once, but there the charge +1 lies 0.01 eV higher, so near that a negative U isn't shown. The level (0/−1) isn't settled, since if the localised hole comes out too deep, it comes out too near the valence band. The crossing (0/−2) doesn't depend on that, and lies 1.05 eV above the valence-band top. At the level (−1/−2) the hole is localised on a single O (one with 2 Cd and 1 Zn neighbours). Its energy is taken from the orbital that it empties, in the distorted cell with that orbital filled, since r²SCAN would spread it out, and moves with the valence-band top from r²SCAN to HSE06.", "At a charge of −2, its 4 nearest O (at first 1.97 Å away) move about 0.2 Å outwards. At a charge of 0, one O atom nearby moves 1.2 Å, and then has 1 O at 1.51 Å. At a charge of +2, one O atom nearby moves 1.9 Å, into the empty site, and then has 2 O at 1.45 to 1.50 Å. At a charge of −1 the defect has the localised hole. 60% of its orbital is on one O, with 9% on one Zn nearby. The O's bond to Zn, of 1.89 Å, lengthens by 0.03 Å, and its 2 bonds to Cd, of 2.11 Å, lengthen by 0.07 Å.", "At a charge of +4 it or the atoms near it can rearrange, but the best such structure that was found misses being stable by 0.74 eV where it comes nearest: one O atom nearby moves 1.9 Å, into the empty site, and then has 2 O at 1.37 to 1.52 Å, while one other O atom moves 1.7 Å towards the site, and 4 atoms have between them formed 3 O–O bonds of 1.37 to 1.53 Å.", "These energies put the crystal 41 meV per atom above its competing phases of other formulas, so it is taken as level with them, which narrows the chemical potentials' range or fixes them.", "At a charge of +2 the defect can capture an electron from the conduction-band bottom, which frees 1.02 eV. Its luminescence isn't settled, since with the atoms held the charge of +1 didn't stay on the defect, so these numbers are only for information. The atoms then move, by 6.5 amu^½ Å in mass-weighted distance, and give 1.27 eV to phonons, which is more than that, so it gives off no light. Of that relaxation, 0.21 eV is the correction for the cell's size, mostly for the ions' polarisation beyond it. The motion and its forces are only those within the cell. By the forces that set off that motion, the phonons' mean energy is 6 meV, and so the Huang–Rhys factor is 200. The two states' parabolas cross 0.01 eV up, which is the classical barrier to capture without light. Any error in HSE06's gap passes into these energies. This capture is at the level (+2/+1), 0.58 eV above the valence-band top and 1.02 eV below the conduction-band bottom. That isn't among the levels above, since the state at a charge of +1 misses being stable by 0.01 eV where it comes nearest. In that state, with one unpaired electron and 77% of the atoms' spin on two O, one O atom nearby moves 1.7 Å, into the empty site, and then has 1 O at 1.42 Å.", "These numbers aren't settled, and are only for information. Counted from the valence-band top, the runs put the level (0/−1) at 0.93 eV.", "The size correction reaches 2.3 eV, so the energy at a charge of +4 is less sure. The level (+2/0) lies inside r²SCAN's own valence band, and would leave the gap if it moved with that edge to HSE06's. The charge −1 is stable by only 0.13 eV, which is within this method's error, so it may not be stable at all. Only the nearest neighbours are listed, so longer bonds may be left out.", "The remaining notes are on the crystal's structure and ground state.", "Learned potentials relaxed some other structures of this formula and put them higher, and DFT didn't calculate them, so one may still be lower."]}, "run_times": {"this_property": ["Our DFT code, r²SCAN single point (16 atoms, 48 k-points): 11 s on 4 vCPUs (AMD EPYC).", "Our DFT code, HSE06 single point (16 atoms, 90 k-points): 1.8 min on 16 vCPUs (AMD EPYC).", "Our DFT code, r²SCAN single point with band energies (16 atoms, 108 k-points, bands at 4 k-points): 20 s on 4 vCPUs (AMD EPYC).", "Our DFT code, r²SCAN DFPT permittivity and Born charges with their ground state (16 atoms, 32 k-points): 2.6 min on 16 vCPUs (AMD EPYC).", "Our DFT code, r²SCAN DFPT Γ-point phonons with their ground state (16 atoms, 32 k-points): 14 min on 16 vCPUs (AMD EPYC).", "pydefect, finite-size charge corrections, 56 runs: 2 to 4 s each on 4 vCPUs, summing to 2.1 min.", "Its runs, timed or not, include those on the perfect crystal, and any on an element, but not those behind its hull of competing phases."]}}